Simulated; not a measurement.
{"formula": "Rb3La(PO4)2", "space_group": "P-3m1", "property": "band gap", "method": {"name": "HSE06, without phonons or spin–orbit coupling, but for the values that name the coupling", "program": "dft"}, "values": {"band_gap_eV": 6.33, "gap_type": "direct", "valence_top_at": "Γ", "conduction_bottom_at": "Γ", "least_direct_gap_eV": 6.33, "band_gap_with_spin_orbit_eV": 6.29}, "structure": {"cell": {"a": 5.87, "c": 8.147}, "sites": [["Rb", "1a", 0, 0, 0], ["Rb", "2d", "1/3", "2/3", 0.2566], ["La", "1b", 0, 0, 0.5], ["P", "2d", "1/3", "2/3", 0.7414], ["O", "2d", "1/3", "2/3", 0.9267], ["O", "6i", 0.1901, 0.8099, 0.6733]], "relaxed_in": "r²SCAN", "starting_structure": "a calculated one, made by putting other elements into a structure from the Materials Project or the Crystallography Open Database and relaxing it with the learned potential PET-OMat"}, "ground_state": {"method": "r²SCAN", "program": "dft", "energy_above_hull_meV_per_atom": 42, "band_gap_eV": 5.36, "magnetic_order": "none"}, "notes_on_the_results": {"notes": ["The valence bands are as high at A, to within 0.01 eV.", "The gap with spin–orbit coupling is HSE06's, less the 0.04 eV that the coupling takes from the gap in r²SCAN on this structure.", "The remaining notes are on the crystal's structure and ground state.", "The crystal lies 42 meV per atom above another structure of this formula, one built by analogy with a form of K₃LaP₂O₈, in space group P2_1/m."], "on_the_method": {"known_error": "In our tests on 19 crystals other than halides to which it gave over 6 eV, HSE06 missed the measured gap, mostly an edge of absorption, by 0.65 eV on average, and was usually too narrow."}}, "run_times": {"this_property": ["HSE06 single point with band energies (14 atoms, 36 k-points, bands at 4 k-points): 16 s on 16 vCPUs (AMD EPYC).", "r²SCAN+SOC single point with band energies (14 atoms, 48 k-points, with a search for the band edges over many further k-points): 8 s on 16 vCPUs (AMD EPYC).", "Together these used 6.4 vCPU-minutes.", "Of these, the runs added for a study of the band edges with spin–orbit coupling (methods run: r²SCAN+SOC) used 2.1 vCPU-minutes.", "A calculation may also rest on runs that weren't added for it."]}}